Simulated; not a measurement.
{"formula": "Al11O15N", "space_group": "P1", "property": "lattice thermal conductivity", "of": {"temperature_K": 600}, "method": {"name": "the phonons' Boltzmann equation with three-phonon, four-phonon and isotope scattering, and wave-like tunnelling between branches, on forces from r²SCAN", "program": "The DFT code, phono3py 4.13 and FourPhonon 1.3, with our own scripts for the force constants", "known_error": "In our test of r²SCAN near 300 K on 44 crystals that are bonded in three dimensions, it lay typically 13% above single crystals' measured values and 50% above polycrystals', and one in ten was off by a factor of 2."}, "notes": ["The conductivity is a mean over directions, for the perfect lattice as it is at 0 K, whether or not that survives to this temperature.", "The force constants were fitted to the forces in 296 randomly displaced supercells, with Born charges found by perturbation theory with r²SCAN.", "The strongest bonds set the cubic forces' share, which says little of a loosely held atom.", "The carriers' medians are weighted by the heat that each mode carries, and that of the free path needn't be the product of the other two. These medians follow whichever modes still carry the heat, so more scattering can raise them.", "Branches are counted from the lowest at each wavevector.", "The phonons' mesh has 245 wavevectors, and a listed mode's share of the heat is that of all its equivalent wavevectors together. The modes nearest Γ also stand for the longer waves that the mesh misses, so their shares, and those of the lowest frequencies, depend on the mesh.", "Tunnelling between branches is in the conductivity, and is left out of the shares of the heat and of the medians.", "The crystal is taken as perfectly ordered, and any mixing of its elements on one kind of site, as in a solid solution, would usually lower the conductivity, and greatly if their masses differ widely.", "But for a few atoms, the crystal's cell is nearly 2 copies of a smaller one.", "The smaller cell's bands and phonon branches are folded into this one's zone, so a gap may be direct, or a state or mode lie at Γ, only by that folding.", "An element's sites are numbered in the order in which the structure lists them.", "Wavevectors q are in the reciprocal axes of the conventional cell.", "The remaining notes are on the crystal's structure and ground state.", "The gap in r²SCAN is typically 20 to 30% too narrow, by our tests."], "values": {"conductivity_W_per_m_K": 12, "conductivity_by_axis_W_per_m_K": {"a": 12, "b": 13, "c": 12}, "principal_conductivities_W_per_m_K": [11, 13, 13], "isotopically_pure_conductivity_W_per_m_K": 12, "conductivity_in_100_nm_grains_W_per_m_K": 8.3, "conductivity_by_axis_within_one_100_nm_grain_W_per_m_K": {"a": 8.1, "b": 9.1, "c": 7.8}, "frequency_below_which_heat_is_carried_in_100_nm_grains_cm-1": {"50%": 135, "90%": 323}, "percent_of_heat_by_the_lowest_three_branches_in_100_nm_grains": 71, "lattice_thermal_diffusivity_mm2_per_s": 3.1, "isochoric_heat_capacity_MJ_per_m3_K": 3.96, "heat_carriers": {"median_free_path_nm": 47, "median_speed_km_per_s": 6.2, "median_lifetime_ps": 6.4, "percent_of_heat_capacity_that_carries_half_the_heat": 0.42}, "frequency_below_which_heat_is_carried_cm-1": {"50%": 113, "90%": 237}, "percent_of_heat_by_frequency_cm-1": {"0 to 100": 41, "100 to 150": 30, "150 to 200": 14, "200 to 250": 6, "250 to 300": 2, "300 to 350": 1, "350 to 400": 1, "over 400": 4}, "percent_of_heat_by_branch": {"1": 25, "2": 35, "3": 22, "4": 4, "5": 3, "6": 1, "7 to 81": 10}, "modes_that_carry_the_most_heat": [{"branch": 1, "at": "q = (0, 0, 1/5)", "equivalent_wavevectors": 2, "frequency_cm-1": 55, "speed_km_per_s": 6.5, "lifetime_ps": 44, "percent_of_heat": 4.2}, {"branch": 2, "at": "q = (1/7, 0, 0)", "equivalent_wavevectors": 2, "frequency_cm-1": 57, "speed_km_per_s": 6.6, "lifetime_ps": 39, "percent_of_heat": 3.9}, {"branch": 3, "at": "q = (1/7, 0, 0)", "equivalent_wavevectors": 2, "frequency_cm-1": 89, "speed_km_per_s": 10, "lifetime_ps": 14, "percent_of_heat": 3.4}, {"branch": 2, "at": "q = (0, 1/7, 0)", "equivalent_wavevectors": 2, "frequency_cm-1": 58, "speed_km_per_s": 6.9, "lifetime_ps": 30, "percent_of_heat": 3.2}, {"branch": 2, "at": "q = (0, 0, 1/5)", "equivalent_wavevectors": 2, "frequency_cm-1": 58, "speed_km_per_s": 6.7, "lifetime_ps": 31, "percent_of_heat": 3.2}, {"branch": 3, "at": "q = (0, 1/7, 0)", "equivalent_wavevectors": 2, "frequency_cm-1": 91, "speed_km_per_s": 11, "lifetime_ps": 9.4, "percent_of_heat": 2.4}, {"branch": 1, "at": "q = (1/7, 1/7, 0)", "equivalent_wavevectors": 2, "frequency_cm-1": 79, "speed_km_per_s": 6.3, "lifetime_ps": 23, "percent_of_heat": 1.8}, {"branch": 3, "at": "q = (0, 0, 1/5)", "equivalent_wavevectors": 2, "frequency_cm-1": 79, "speed_km_per_s": 9.3, "lifetime_ps": 8.7, "percent_of_heat": 1.7}], "heat_capacity_weighted_anharmonic_linewidth_percent_of_frequency": 1.7, "cubic_forces_at_classical_thermal_displacements_percent_of_harmonic": 17, "four_phonon_percent_of_heat_carrying_phonons_scattering": 5, "tunnelling_percent_of_conductivity": 12}, "structure": {"cell": {"a": 5.58, "b": 5.642, "c": 7.872, "alpha": 89.85, "beta": 88.84, "gamma": 89.77}, "sites": [["Al", "1a", 0, 0, 0], ["Al", "1a", 0.0009, 0.4875, 0.0002], ["Al", "1a", 0.0145, 0.2455, 0.6168], ["Al", "1a", 0.0311, 0.7396, 0.3555], ["Al", "1a", 0.2668, 0.2421, 0.2382], ["Al", "1a", 0.2721, 0.7498, 0.7372], ["Al", "1a", 0.5007, 0.745, 0.1191], ["Al", "1a", 0.5196, 0.236, 0.8568], ["Al", "1a", 0.5343, 0.002, 0.4844], ["Al", "1a", 0.5328, 0.4884, 0.4743], ["Al", "1a", 0.7596, 0.7499, 0.738], ["O", "1a", 0.0163, 0.9745, 0.7453], ["O", "1a", 0.0171, 0.5157, 0.7461], ["O", "1a", 0.035, 0.4869, 0.2278], ["O", "1a", 0.0365, 0.9951, 0.2283], ["O", "1a", 0.242, 0.7405, 0.978], ["O", "1a", 0.2484, 0.2436, 0.9927], ["O", "1a", 0.2812, 0.2465, 0.4818], ["O", "1a", 0.283, 0.7342, 0.4968], ["O", "1a", 0.497, 0.4889, 0.245], ["O", "1a", 0.4975, 0.9958, 0.2508], ["O", "1a", 0.5161, 0.5079, 0.7297], ["O", "1a", 0.7531, 0.2488, 0.4987], ["O", "1a", 0.7619, 0.7383, 0.4896], ["O", "1a", 0.7754, 0.7425, 0.9853], ["O", "1a", 0.7877, 0.2458, 0.972], ["N", "1a", 0.5149, 0.9737, 0.727]], "relaxed_in": "r²SCAN", "starting_structure": "a calculated one from the Materials Project"}, "ground_state": {"method": "r²SCAN", "program": "dft", "energy_above_hull_meV_per_atom": 53, "magnetic_order": "none"}, "notes_on_the_results": {"notes": ["The direction of the lowest principal value lies 36° from the normal to a and b.", "The conductivity would be 4% higher without four-phonon scattering, and unchanged in the relaxation-time approximation.", "Our own correction for the longest sound waves, which phono3py's mesh samples poorly, gives 17% of the conductivity.", "The grains' walls are taken to scatter every phonon. The conductivity in grains includes 1.5 W/(m K) of tunnelling, which was calculated again with the walls' scattering added to the modes' widths. The values by axis within one grain include tunnelling.", "Tunnelling isn't calculated again for the mean values without four-phonon scattering and with one isotope of each element, but is held at 1.5 W/(m K).", "By the fitted force constants, the lowest optical mode at Γ is 208 cm⁻¹, with 52% of its kinetic energy on Al (13% on Al9 and 12% on Al4) and 48% on O (10% on O4); and the lowest mode of the waves that double the cell, at q = (0, 0, 1/2), is 120 cm⁻¹, moving the atoms mostly along a, with 58% of its kinetic energy on Al and 38% on O. A mode can be low because its atoms are heavy, so these shares needn't show which atom is held most loosely.", "A separate calculation of its harmonic spectrum, by frozen waves, found no imaginary mode at its own wavevectors."]}, "run_times": {"this_property": ["Drawing of randomly displaced supercells: 13 s on 4 vCPUs (AMD EPYC).", "r²SCAN single point, 294 runs: from 4 s (81 atoms, 6 k-points) to 26 s (81 atoms, 2×2×2 k-mesh) on 16 vCPUs, summing to 54 min.", "r²SCAN single point, 6 runs (81 atoms, 4 k-points): 25 to 26 s each on 4 vCPUs (Intel Xeon), summing to 2.6 min.", "r²SCAN DFPT permittivity and Born charges with their ground state (27 atoms, 36 k-points, further k-points of its own for the field's response): 20 s on 16 vCPUs (AMD EPYC).", "phono3py and FourPhonon, phonon Boltzmann transport with three-phonon scattering and randomly sampled four-phonon processes, after a fit of force constants to given forces (27 atoms, 245 three-phonon q-points): 2.3 h on 16 vCPUs (AMD EPYC).", "Together these used 52 vCPU-hours."]}}